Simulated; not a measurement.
{"formula": "Zn4TeSe3", "space_group": "R3m", "property": "relaxed structure and formation energy", "method": {"name": "r²SCAN+rVV10", "program": "dft", "known_error": "On compounds with a large volume per atom in our tests, it missed measured formation enthalpies by 0.06 eV per atom and volumes by 1.7% on average. Its competing phases and elements may have used one too. Put on one zero, their energies agreed within 0.13 meV per atom in nine of ten, but about one magnetic run in fifty ended in another state."}, "notes": ["A learned potential took the relaxation's first steps, and DFT finished it. No distortion of lower symmetry was looked for, except any that an order of spins or orbitals brings, so the crystal may be unstable against one.", "The values with spin–orbit coupling rest on a further run, with no atom moved. All the others leave it out.", "The hull is built from a list of measured and predicted phases of these elements, in the same method. Most of those were relaxed by a learned potential and then loosely by DFT, which in a few left the potential's cell as it was.", "A label such as Zn1 counts that element's sites, in the structure's order.", "The formation energy is relative to hcp Zn, trigonal Te and trigonal Se.", "Our list of phases has no other structure of this formula, so none was compared.", "Without spin–orbit coupling, a narrow gap in r²SCAN+rVV10 of a compound of Sb, Te, Hg or Tl can be too wide as well as too narrow.", "With spin–orbit coupling a gap in r²SCAN+rVV10 is usually too narrow, so it needn't be nearer the real one than the gap without."], "structure": {"cell": {"a": 4.07, "c": 39.843}, "sites": [["Zn", "3a", 0, 0, 0], ["Zn", "3a", 0, 0, 0.2418], ["Zn", "3a", 0, 0, 0.4943], ["Zn", "3a", 0, 0, 0.7469], ["Te", "3a", 0, 0, 0.3077], ["Se", "3a", 0, 0, 0.061], ["Se", "3a", 0, 0, 0.5557], ["Se", "3a", 0, 0, 0.8083]], "relaxed_in": "r²SCAN+rVV10", "before_relaxation": {"source": "a calculated one from the Alexandria database", "space_group": "R3m", "cell": {"a": 4.138, "c": 40.533}, "sites": [["Zn", "3a", 0, 0, 0], ["Zn", "3a", 0, 0, 0.2421], ["Zn", "3a", 0, 0, 0.4945], ["Zn", "3a", 0, 0, 0.7471], ["Te", "3a", 0, 0, 0.3079], ["Se", "3a", 0, 0, 0.061], ["Se", "3a", 0, 0, 0.5559], ["Se", "3a", 0, 0, 0.8085]]}}, "values": {"formation_energy_eV_per_atom": -0.732, "energy_above_hull_meV_per_atom": 23, "cohesive_energy_eV_per_atom": 2.9, "band_gap_eV": 1.01, "gap_is_direct": true, "least_direct_gap_eV": 1.01, "density_g_per_cm3": 5.46, "volume_Å3_per_atom": 23.81, "magnetic_order": "none", "formation_energy_with_spin_orbit_eV_per_atom": -0.728, "band_gap_with_spin_orbit_eV": 0.74, "least_direct_gap_with_spin_orbit_eV": 0.74, "dimensions_of_bonding": 3, "is_polar": true, "nearest_neighbours_Å": {"Zn–Se": 2.43, "Zn–Te": 2.56}, "neighbours": {"Zn1": "1 Se at 2.43 Å and 3 Te at 2.56 Å [ZnSeTe₃ tetrahedron, angles 105 to 114°]", "Zn2": "3 Se at 2.47 Å and 1 Te at 2.63 Å [ZnSe₃Te tetrahedron]", "Zn3 and Zn4": "4 Se at 2.45 to 2.47 Å [ZnSe₄ tetrahedron]", "Te": "4 Zn (3 at 2.56 and 1 at 2.63 Å)", "Se1, Se2 and Se3": "4 Zn at 2.43 to 2.47 Å"}, "shortest_distances_of_other_pairs_Å": {"Zn–Zn": 3.97}, "lowest_mixture_of_other_formulas": [{"formula": "ZnSe", "space_group": "F-43m", "share_of_atoms": 0.75, "formation_energy_eV_per_atom": -0.828, "structure_is_from": "the Materials Project"}, {"formula": "ZnTe", "space_group": "F-43m", "share_of_atoms": 0.25, "formation_energy_eV_per_atom": -0.534, "structure_is_from": "the Materials Project"}], "energy_above_that_mixture_meV_per_atom": 23}, "notes_on_the_results": {"notes": ["Through its 3 Te and 1 Se, Zn1 shares corners with 12 Zn (Zn–Se/Te–Zn 105 to 114°). Through its 1 Te and 3 Se, Zn2 shares corners with 12 Zn (Zn–Se/Te–Zn 108 to 114°). Through their 4 Se, Zn3 and Zn4 each share corners with 12 Zn (Zn–Se–Zn 108 to 111°).", "The relaxed crystal is itself among the listed phases, one from Alexandria.", "No moments survive from a start with parallel spins.", "The band gap is direct, at Γ."]}, "run_times": {"relaxation_and_ground_state": ["The learned potential PET-MAD, first guess at the structure, which DFT may not use (8 atoms): 11 s on 4 vCPUs (Intel Xeon).", "r²SCAN+rVV10 single point, 3 runs (8 atoms): from 6 s (64 k-points, spin-polarised) to 7 s (256 k-points) on 4 vCPUs, summing to 19 s.", "r²SCAN+rVV10 relaxation (8 atoms, 98 k-points, 5 steps): 28 s on 4 vCPUs (Intel Xeon Platinum 8259CL).", "r²SCAN+rVV10 single point with band energies, 2 runs (8 atoms, 64 k-points): 12 s (bands at 3 k-points) and 14 s (bands at 48 k-points) on 4 vCPUs.", "r²SCAN+rVV10+SOC single point with band energies, 2 runs (8 atoms, 49 k-points): 19 s (bands at 6 k-points) and 31 s (with a search for the band edges over many further k-points) on 4 vCPUs (Intel Xeon).", "Together these used 8.9 vCPU-minutes."]}}